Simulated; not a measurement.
{"formula": "RhSbBr6", "space_group": "C2", "property": "relaxed structure and formation energy", "method": {"name": "r²SCAN+rVV10", "program": "dft", "known_error": "On layered crystals in our tests, it missed measured formation enthalpies by 0.08 eV per atom and volumes by 1.9% on average. Its competing phases and elements may have used any of our builds. Put on one zero, their energies agreed within 0.13 meV per atom in nine of ten, but about one magnetic run in fifty ended in another state."}, "notes": ["A learned potential took the relaxation's first steps, and DFT finished it. No distortion of lower symmetry was looked for, except any that an order of spins or orbitals brings, so the crystal may be unstable against one.", "The values with spin–orbit coupling rest on a further run, with no atom moved. All the others leave it out.", "The hull is built from a list of measured and predicted phases of these elements, in the same method. Most of those were relaxed by a learned potential and then loosely by DFT, which in a few left the potential's cell as it was.", "In our tests the cohesive energies of 22 transition metals missed by 0.4 eV per atom on average, and a compound carries its elements' errors in proportion.", "A label such as Br1 counts that element's sites, in the structure's order.", "Through its 6 Br, Rh shares edges with 3 Sb. Through its 6 Br, Sb shares edges with 3 Rh.", "The formation energy is relative to fcc Rh, rhombohedral Sb and solid Br₂.", "Our list of phases has no other structure of this formula, so none was compared."], "caution": "Some of these results are doubtful; see the notes after them.", "values": {"formation_energy_eV_per_atom": -0.574, "energy_above_hull_meV_per_atom": 39, "cohesive_energy_eV_per_atom": 2.76, "band_gap_eV": 1.03, "gap_is_direct": false, "least_direct_gap_eV": 1.26, "density_g_per_cm3": 4.88, "volume_Å3_per_atom": 29.93, "magnetic_order": "none", "formation_energy_with_spin_orbit_eV_per_atom": -0.567, "band_gap_with_spin_orbit_eV": 1.01, "least_direct_gap_with_spin_orbit_eV": 1.2, "dimensions_of_bonding": 2, "is_polar": true, "nearest_neighbours_Å": {"Rh–Br": 2.5, "Sb–Br": 2.79}, "neighbours": {"Rh": "6 Br (4 at 2.50 and 2 at 2.51 Å) [RhBr₆ octahedron, angles 88 to 94°]", "Sb": "6 Br (2 at 2.79 and 4 at 2.82 Å) [SbBr₆ octahedron, angles 80 to 95°]", "Br1": "1 Rh at 2.50 Å and 1 Sb at 2.79 Å (Rh–Br–Sb 94°)", "Br2": "1 Rh at 2.51 Å and 1 Sb at 2.82 Å (Rh–Br–Sb 93°)", "Br3": "1 Rh at 2.50 Å and 1 Sb at 2.82 Å (Rh–Br–Sb 93°)"}, "shortest_distances_of_other_pairs_Å": {"Rh–Sb": 3.87}, "lowest_mixture_of_other_formulas": [{"formula": "RhBr3", "space_group": "C2/m", "share_of_atoms": 0.5, "formation_energy_eV_per_atom": -0.563, "structure_is_from": "the Materials Project"}, {"formula": "SbBr3", "space_group": "Pnma", "share_of_atoms": 0.5, "formation_energy_eV_per_atom": -0.663, "structure_is_from": "the Materials Project"}], "energy_above_that_mixture_meV_per_atom": 39}, "structure": {"cell": {"a": 6.695, "b": 11.628, "c": 6.531, "beta": 109.6}, "sites": [["Rh", "2a", 0, 0, 0], ["Sb", "2a", 0, 0.3328, 0], ["Br", "4c", 0.2252, 1.0026, 0.7632], ["Br", "4c", 0.2312, 0.1476, 0.248], ["Br", "4c", 0.2254, 0.8494, 0.2443]], "relaxed_in": "r²SCAN+rVV10", "before_relaxation": {"source": "a calculated one from the Open Quantum Materials Database", "space_group": "C2", "cell": {"a": 6.859, "b": 11.888, "c": 6.867, "beta": 110.01}, "sites": [["Rh", "2a", 0, 0, 0], ["Sb", "2a", 0, 0.3333, 0], ["Br", "4c", 0.2182, 0.9981, 0.7718], ["Br", "4c", 0.2234, 0.1478, 0.2332], ["Br", "4c", 0.2299, 0.8539, 0.2322]]}}, "notes_on_the_results": {"notes": ["The strongest bonds, judged by their lengths, form layers, and the shortest contact between those is Br–Br at 3.74 Å.", "No moments survive from a start with parallel spins.", "The band gap is indirect, from the zone-boundary point k = (0, 0, 0.5) to the zone-boundary point k = (0, 1, 0.5). The least direct gap lies at the zone-boundary point k = (0.5, 0.5, 0). Here k is in the reciprocal axes of the conventional cell.", "In our tests on compounds of Rh, Ir, Pd, Pt or Au with oxygen or a halogen, so narrow a gap in r²SCAN+rVV10 was typically 45 to 65% narrower than HSE06's, which may itself be too wide."]}, "run_times": {"relaxation_and_ground_state": ["The learned potential PET-MAD, first guess at the structure, which DFT may not use (8 atoms): 11 s on 4 vCPUs (AMD EPYC).", "r²SCAN+rVV10 single point, 2 runs (8 atoms): 7 s (3×3×3 k-mesh) and 13 s (36 k-points, spin-polarised) on 4 vCPUs (Intel Xeon).", "r²SCAN+rVV10 relaxation (8 atoms, 36 k-points, 7 steps): 33 s on 4 vCPUs (Intel Xeon).", "r²SCAN+rVV10 relaxation (8 atoms, 180 k-points, 2 steps): 15 s on 16 vCPUs (Intel Xeon).", "r²SCAN+rVV10 single point with band energies (8 atoms, 36 k-points, bands at 99 k-points): 11 s on 16 vCPUs (Intel Xeon).", "r²SCAN+rVV10 single point with band energies (8 atoms, 36 k-points, bands at 55 k-points): 22 s on 4 vCPUs (Intel Xeon).", "r²SCAN+rVV10+SOC single point with band energies (8 atoms, 3×3×3 k-mesh, bands at 11 k-points): 9 s on 16 vCPUs (Intel Xeon).", "Together these used 15 vCPU-minutes."]}}